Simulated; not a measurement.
{"step": "IrCl3* → IrCl2* + Cl*", "covered_by": "H*, 20 in the cell, or 12.7 a nm²", "face": "IrSi(011)", "about": "Part of a network of reactions for the thermal atomic layer deposition of IrSi on itself. The slab was cut from the crystal at rev-vdW-DF2's lattice (a = 5.556, b = 3.295, c = 6.265 Å), and is 7.4 Å thick, with its lowest 50% of atoms held and Si outermost. In rev-vdW-DF2 it had the lowest surface energy, by only 1 to 3%, of 38 endings of 9 low-index faces that aren't polar, each in its smallest cell, at chemical potentials midway between those of the film's equilibria with its two neighbouring solids. In rev-vdW-DF2's tests of this slab with Cl, CO and an adatom, a finer k-mesh than the energies' moved an energy of adsorption by up to 0.03 eV (1.6%), and more held layers by 0.07 eV (4.1%), where the percentages are of those energies' mean size.", "method": "Plane-wave PAW DFT in our DFT code. rev-vdW-DF2 made the structures and vibrations, from starts that learned potentials proposed, and r²SCAN+rVV10, optB88-vdW and RPBE are single points on those structures. optB88-vdW is close kin to rev-vdW-DF2, so their agreement shows little. RPBE has no dispersion, so it binds large fragments too weakly, to the slab and to each other. A star marks what is adsorbed. Energies are electronic, with no zero-point energy unless they say so. PET-MAD ran with D3 dispersion. The slab is Ir48Si48, with its lowest 48 atoms held, in a cell of 1.57 nm² by 25 Å, with a dipole correction. Its k-mesh is 2×2 shifted for structures and 2×2 shifted for energies, which are extrapolated from a Gaussian smearing of 0.2 eV. Each energy had a search for lower electronic states. rev-vdW-DF2's also tested for a magnet, and the other methods have spin only where it found one. In a bond or a structure the slab's atoms are marked (s) and the layer's (l), and z is from the slab's highest atom under the layer alone. Atoms count as bonded within 1.22 times the sum of their covalent radii plus 0.1 Å, and hollows of different stacking aren't told apart. Wavenumbers are with the slab held still, so by the reduced mass the stretch of a bond to one of its atoms is too low, by up to about half where that atom is much the lighter. The layer is held still too, so the stretch of a heavy atom's bond to one of its light atoms can be several times too low. The layer's copies are spectators, and whatever the equation names is added to them. Every structure has that same count, which stay whole on the slab but are arranged anew, and its energy is taken against the layer alone, as its own search arranged it, which needn't be the lowest way. What is added can squeeze the spectators into the rest of a small cell, which can cost more than on a wide face at this coverage. Only a metal atom that is added, bare or in a complex, may bond to spectators, and not if one of its ligands is their like. Any other bond to one counts as another species, and so as another step. Whether such a layer would form, or last at a process's temperature, isn't tested here. Each reactant and product is at its lowest found, in a cell of its own with the whole layer. But IrCl3* was sought by landing the free molecule, so a lower form may lie behind a barrier. A path may pass through such a form, and the values still count from the given one.", "the_layer_alone_in_rev-vdW-DF2": {"copies_by_their_bonds": {"H to 1 Ir": 12, "H to 1 Si": 8}}, "search": "The learned potential PET-MAD began 18 scans and 40 guesses with the bonds half made, tried tops in 64 further arrangements of the spectators, and refined the lowest. DFT tried 3 of its lowest paths, and a lower one may exist. Moves between sites, of the spectators too, are taken to be faster than the step.", "known_errors": ["Against 15 barriers of small molecules on Ru, Rh, Ir and NiAl, derived from measurements (three are those of functionals that match molecular beams, one of them RPBE), the mean absolute error was 0.41 eV (46% of the mean size) in rev-vdW-DF2, 0.50 (55%) in r²SCAN+rVV10, 0.35 (39%) in optB88-vdW and 0.16 (18%) in RPBE. On average rev-vdW-DF2 put the 7 from the gas 0.56 eV (77%) too low, the 5 splittings on the surface 0.29 eV (31%) too low and the 3 recombinations 0.28 eV (22%) too high. In rev-vdW-DF2, 29 differences between them of over 0.2 eV (0.87 on average) were 58% off, and 86% had the right sign. So rev-vdW-DF2 missed our pass mark (0.2 eV and 25%, with differences under 50% off and 85% right in sign). RPBE met it. Trends between faces are barely tested. No measured case had a halogen, a precursor or a large ligand, or was on Mo or a silicide.", "In all 26 whole reactions that were checked against tabulated enthalpies (of metal halides, carbonyls and RuO₄), all four methods put the way from the gaseous precursor to the film too far uphill, by a mean 1.6 to 1.9 eV a molecule (47% to 57% of the mean size). Their spread doesn't show this error, and how it's shared among the steps is unknown.", "That check is of clean faces. Among spectators only two values were checked, water's binding among O on Ru and CO's barrier to burning among O on Rh (with 0.44 of a layer, against the measured 0.5), and the mean absolute error was 0.18 eV (20% of the mean size) in rev-vdW-DF2, 0.33 (37%) in r²SCAN+rVV10, 0.18 (21%) in optB88-vdW and 0.27 (30%) in RPBE. These are too few for a pass.", "A lower arrangement may exist. A fragment that is no step's reactant has seldom had such a start.", "Of 161 random states and tops on covered faces, a search twice as long from another seed found one lower by over 0.1 eV for 29 (18%), by 1.12 eV at most, and only a higher one for 25. It found one for 1 of the 2 that had none.", "In 14 random cases with no spin in the narrower cells, VASP's r²SCAN+rVV10 gave the saddles' heights over their two ends within 0.008 eV of this program's on average (1.0% of their mean size), and 0.04 eV at worst."], "outcome": "On the lowest proposed path DFT found no saddle, and its products relaxed straight back to the reactants. The path may rise further, so the barrier is a lower bound for it. The top is no stationary point: DFT relaxed it with its reacting coordinates held where PET-MAD's path was highest, and with springs on any other bond within the adsorbate that was about to part.", "top_above_the_reactants_eV": {"covered": {"r²SCAN+rVV10": 1.0, "RPBE": 0.93}}, "top_above_the_free_molecule_eV": {"covered": {"rev-vdW-DF2": -3.12, "r²SCAN+rVV10": -3.29, "optB88-vdW": -2.96, "RPBE": -1.65, "range": "1.64 eV, 60% of their mean size (0.33 eV without RPBE)", "signs": "agree"}}, "entrance": "PET-MAD pressed the molecule through the layer onto the slab and lifted it off in several ways, and DFT relaxed only the highest point of the lowest one or two, with the height of its centre held and springs that keep its bonds from stretching far, which can raise it. A point whose layer then moved by over 0.8 Å is passed over, so the easiest way in may be lower. It lay 4.1 Å from the slab, and at -0.20 eV against the free molecule in rev-vdW-DF2. So no clear barrier over the gas was seen, but the potential may hide one further in.", "rates": {"about": "By transition-state theory, at kT/h over the highest in free energy of the top and the two sides, with no tunnelling, diffusion or count of equivalent paths. Where two fragments meet, a constant is per site, and is to be multiplied by both coverages. The adsorbate's atoms vibrate harmonically on a rigid slab, with imaginary modes and those under 50 cm⁻¹ raised to that, which understates the entropy of what is loosely bound. They leave out the layer's own vibrations and the entropy of its arrangements. The products apart have no energy here, so no rise to them is counted.", "°C": [200, 300, 400], "forward": {"rev-vdW-DF2_zero_point_change_to_the_top_eV": -0.02, "rev-vdW-DF2_prefactor_over_the_top_at_300_°C_per_s": "1.8e+13", "log10_rate_constant_per_s": {"rev-vdW-DF2": [3.0, 4.8, 6.1], "r²SCAN+rVV10": [2.8, 4.6, 5.9], "optB88-vdW": [3.1, 4.9, 6.1], "RPBE": [3.5, 5.3, 6.5], "range": [0.7, 0.7, 0.6], "range_without_RPBE": [0.3, 0.3, 0.2]}}, "from_the_gas": {"about": "Of an ideal gas that is trapped at every collision, and then either leaves or takes this step, on 15 sites a nm². It assumes a free way to where the path begins, which may be a ready hole in the layer, so the real chance may be orders of magnitude lower.", "collisions_per_site_and_s_at_10_Pa": [4700.0, 4200.0, 3900.0], "log10_chance_per_collision_if_the_way_in_is_free": {"rev-vdW-DF2": [0.0, 0.0, 0.0], "r²SCAN+rVV10": [0.0, 0.0, 0.0], "optB88-vdW": [0.0, 0.0, 0.0], "RPBE": [0.0, 0.0, 0.0], "range": [0.0, 0.0, 0.0], "range_without_RPBE": [0.0, 0.0, 0.0]}}}, "in_rev-vdW-DF2": {"apart": {"IrCl3*": "Ir to 1 Ir and 1 Si; Cl to 1 Si; Ir to a spectator's H"}, "along_the_path": {"before": {"eV_against_the_top_on_the_structures_mesh": -0.51, "parting_Ir1–Cl3_Å": 2.46, "bonded": "Ir to 1 Ir and 1 Si; Cl to 1 Si; Ir to a spectator's H"}, "top": {"eV_against_the_top_on_the_structures_mesh": 0.0, "parting_Ir1–Cl3_Å": 3.35, "bonded": "Ir to 1 Ir and 1 Si; Cl to 1 Si"}}, "at_the_top": {"bonds_to_the_slab_Å": {"Ir1–Si(s)": [2.22], "Ir1–Ir(s)": [2.83], "Cl3–Si(s)": [2.1]}, "own_bonds_Å": {"Ir1–Cl2": 2.27, "Ir1–Cl4": 2.24}, "bader_charge_e": -1.63, "bader_charges_e": {"Ir1": -0.13, "Cl2": -0.42, "Cl3": -0.71, "Cl4": -0.38}, "work_function_eV": {"the_layer_alone": 5.0, "with_it": 5.49}, "moment_of_the_cell_μB": 0.59, "wavenumbers_cm-1": "24 37 46 71 79 90 123 124 158 318 327 346", "to_the_nearest_spectators_Å": ["Cl4–H(l) 2.13", "Cl2–H(l) 2.49", "Cl3–H(l) 3.05"], "structure_Å": "Ir1 0.00 0.00 1.75; Cl2 1.95 -0.57 2.76; Cl3 -0.06 -3.34 1.96; Cl4 -1.90 1.04 2.32; Ir(s) -0.97 -0.51 -0.87; Si(s) 1.03 0.78 -0.06; Si(s) -0.26 -2.72 -0.03; H(l) -2.87 1.37 0.46; H(l) 1.96 -1.59 0.49; H(l) -2.72 -2.85 0.56"}}, "notes": ["On the clean face's lowest proposed path DFT found no saddle, as it only falls towards the products, so there is no top to compare."], "doubts": ["Some of these results are doubtful; see the notes after them."], "notes_on_the_results": {"doubts": ["On PET-MAD 16 of 56 starts of IrCl3* broke up, so it may split where it reaches the slab, as most of those starts put it in a ready hole in the layer. Its state is only the lowest that stayed whole.", "IrCl3* on the clean face is 0.27 eV higher in rev-vdW-DF2 in the lowest pose found with no bond past the usual limit.", "In rev-vdW-DF2 2 of 6 starts of IrCl3* on the clean face didn't stay as they were. The lowest of those became IrCl* + 2 Cl*, 1.14 eV below the given state, which may be short-lived.", "On PET-MAD 63 of 112 starts of IrCl3* on the clean face broke up, so it may split as it lands. Its state is only the lowest that stayed whole."]}, "run_times": ["a search for a fragment's layers with the learned potential PET-MAD (133 atoms): 2,887 s on 16 vCPUs (AMD EPYC).", "anneals by molecular dynamics, and relaxations with a learned potential, and not DFT (116 atoms): 111 s on one shared H100.", "relaxations with a learned potential, and not DFT (116 atoms): 1 s on one shared H100.", "rev-vdW-DF2 relaxation of a slab in our DFT code, 4 runs (116 atoms): 100 to 130 s each on 16 vCPUs (AMD EPYC).", "rev-vdW-DF2 single point on a slab in our DFT code, with a search for lower electronic states, 4 runs (116 to 120 atoms): 48 to 1,117 s each on 16 vCPUs (AMD EPYC, Intel Xeon).", "a search for a fragment's poses with the learned potential PET-MAD (100 atoms): 922 s on 16 vCPUs (AMD EPYC).", "a search for a step's saddles with the learned potential PET-MAD, 2 runs (100 to 120 atoms): 641 to 1,616 s each on 16 vCPUs (AMD EPYC, Intel Xeon).", "a search for a fragment's poses among spectators with the learned potential PET-MAD (120 atoms): 796 s on 16 vCPUs (AMD EPYC).", "rev-vdW-DF2 search for a saddle and its ends in our DFT code, with the learned potential PET-MAD choosing the steps (120 atoms): 11,286 s on 16 vCPUs (Intel Xeon).", "r²SCAN+rVV10 single point on a slab in our DFT code, with a search for lower electronic states, 2 runs (116 to 120 atoms): 289 to 1,834 s each on 16 vCPUs (Intel Xeon).", "optB88-vdW single point on a slab in our DFT code, with a search for lower electronic states, 2 runs (116 to 120 atoms): 43 to 1,197 s each on 16 vCPUs (AMD EPYC, Intel Xeon).", "RPBE single point on a slab in our DFT code, with a search for lower electronic states, 2 runs (116 to 120 atoms): 40 to 422 s each on 16 vCPUs (AMD EPYC, Intel Xeon).", "rev-vdW-DF2 force constants of an adsorbate by finite differences in our DFT code (120 atoms): 2,420 s on 16 vCPUs (Intel Xeon)."]}